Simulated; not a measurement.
{"material": "amorphous SiO₂/largely crystalline HfO₂ with an oxide layer of 50% Ge and 50% Rb, at 3.6×10¹⁴ cations/cm²", "family": "thinner and thicker dipole layers between amorphous silica and largely crystalline hafnia", "design": {"dopant": "Rb", "codopant": "Ge", "share": 50, "cations": 4}, "added_cations_1e14_per_cm2": {"Ge": 1.81, "Rb": 1.81}, "method": "Learned potentials made this structure. NEP89 quenched the two films, and PET-MAD relaxed them, and then, with every mass set to 25 u, melted the middle of the stack at 5000 K, held it at 3200 K for 4.5 ps, cooled it to 1400 K in 9 ps and then to 100 K, and relaxed it. r²SCAN at 500 eV (PAW, Γ point, dipole correction) then relaxed it for up to 12 steps, towards 0.12 eV/Å. Atoms tagged 0 stayed where the potentials put them, and those tagged 2 moved as one body. The undoped stacks' and crystalline oxides' values were calculated beforehand in the DFT code, with the same PAW files. A threshold shift is the vacuum step of a blank, which is the same stack with a layer of HfO₂, less this stack's. The blank's layer has as many cations as this one. What HSE06 adds to the blank is taken from a blank with eight. No cell was tested for whether bonds still join the silica to the hafnia.", "check_against_measurements": "At this dose the method failed its check. With La, Al and Y, mean shifts from the blank were 0.165 V off, where predicting no shift gives 0.166, though the three came out in the measured order. From the stack with no layer, which wasn't the check's zero, they were 0.05 V off. The measured values were interpolated or scaled from other doses, and the other elements and quantities are unchecked at this one. No measured shift was compared for Ge. No measured shift was compared for Rb.", "limits": "There is no silicon channel, gate metal or fixed charge, and the layer was put at the interface by hand. The potentials have no explicit long-range electrostatics. PET-MAD's energies favour large dipoles more than r²SCAN's do, so it probably exaggerates differences between layers. The slab's free faces can set its gap. The melt's height is fixed by an assumed volume for each oxide, which the added thickness mostly repeats.", "note": "This is one small glass. Its step scatters from glass to glass by 0.6 to 1.2 V, depending on the layer, so only the mean of many is a prediction. A state's shares are as the DFT code divides it among the atoms, and another division would give other shares.", "zero_of_the_shifts": "The blank only adds HfO₂ to HfO₂, which should shift nothing, yet its vacuum step lies 0.21 ± 0.05 V from that of the stack with no layer, for an unknown cause. So the zero of these shifts is unsure by about that much, and those from the blank were mostly more negative than the measured ones.", "threshold_shift_of_all_cells_V": {"mean": -0.811, "standard_error": 0.086, "cells": 125, "mean_from_the_stack_with_no_layer": -0.596}, "r2SCAN": {"vacuum_step_hafnia_less_silica_eV": -1.533, "slab_gap_eV": 3.649, "highest_filled_state_shares": {"Si": 0.0, "O": 0.93, "Hf": 0.01, "Ge": 0.03, "Rb": 0.03}, "lowest_empty_state_shares": {"Si": 0.0, "O": 0.39, "Hf": 0.61, "Ge": 0.0, "Rb": 0.0}, "threshold_shift_V": -0.402, "largest_force_left_eV_per_angstrom": 0.084, "dopants": {"Ge": {"effective_coordination_number": 3.57, "oxygen_bond_angstrom": 1.748, "share_of_its_oxygens_on_Si": 0.0, "share_of_its_oxygens_on_Hf": 0.88}, "Rb": {"effective_coordination_number": 6.92, "oxygen_bond_angstrom": 3.04, "share_of_its_oxygens_on_Si": 0.4, "share_of_its_oxygens_on_Hf": 0.6}}, "Si_O_Si_bridges": 47, "oxygens_on_one_Si": 2, "O_O_bonds": 0}, "structure_from_the_learned_potentials": {"cell_angstrom": [10.5, 10.5, 28.0], "elements": "Si O O O O Si Si O O O Si O Si O O Si Si O Si Si O O O O O O O Si O O Si O O O O O O O Si O Si Si O O Si O Si O O O O Si O O O O Si O O O Si O O Si O O Si O O Si Si Si O Hf Hf O O O O O O O O Hf O Hf O O O O O Hf O Hf O Hf O O O O O Hf Hf O O Hf Hf O O O O O Hf Hf O O O O Hf Hf O O O O Hf Hf O O O O Hf Hf O O Hf Hf O Hf Hf O O O Hf O Ge O O O O Rb Rb O Ge", "tags": "000001011011011100101010101100101100001101100101011011011110000110100100221222121111112221212121122121112212111222111122122112111222222112212211111111111", "positions_angstrom": [[2.89, 8.423, 5.814], [7.888, 6.806, 6.162], [8.286, 2.009, 7.14], [9.665, 8.575, 5.666], [4.387, 8.602, 5.238], [8.961, 2.686, 11.45], [6.776, 9.222, 8.695], [4.145, 3.519, 9.728], [9.054, 4.383, 15.239], [8.072, 8.752, 7.831], [0.182, 9.343, 12.081], [0.081, 5.487, 10.554], [1.938, 3.24, 6.881], [7.236, 0.075, 9.447], [8.58, 6.042, 13.258], [9.094, 5.265, 9.915], [1.843, 8.073, 8.355], [3.144, 2.26, 6.401], [8.323, 7.106, 12.079], [1.388, 6.0, 6.356], [5.939, 2.053, 10.585], [4.971, 0.527, 5.648], [1.681, 8.746, 12.349], [1.742, 9.541, 5.456], [8.618, 3.736, 10.242], [8.966, 5.626, 8.35], [8.136, 6.316, 10.682], [9.386, 4.68, 13.721], [0.643, 9.047, 7.814], [0.4, 2.81, 6.576], [0.56, 1.132, 10.088], [2.182, 4.626, 6.118], [4.233, 8.096, 11.689], [8.776, 3.456, 12.835], [7.006, 9.18, 5.403], [5.868, 2.868, 6.093], [1.496, 6.551, 7.887], [10.315, 5.756, 6.058], [2.648, 7.827, 11.43], [6.168, 8.246, 9.844], [8.16, 8.385, 6.237], [6.807, 0.735, 10.861], [8.118, 1.306, 11.584], [10.125, 0.452, 6.186], [8.85, 5.644, 6.727], [2.154, 1.518, 10.029], [0.329, 9.528, 6.276], [2.242, 8.137, 9.894], [4.987, 1.571, 8.152], [10.459, 2.196, 11.15], [2.282, 6.318, 11.856], [9.874, 1.693, 7.158], [0.275, 10.157, 10.677], [5.949, 10.134, 11.677], [2.157, 7.042, 5.378], [6.848, 7.786, 12.364], [5.763, 8.543, 11.395], [2.034, 3.878, 11.167], [8.516, 8.111, 15.201], [5.635, 9.435, 7.568], [4.702, 1.822, 6.56], [6.578, 3.609, 8.454], [3.113, 8.473, 7.431], [1.188, 5.128, 11.709], [10.33, 10.231, 13.359], [1.97, 3.516, 8.466], [2.592, 3.101, 9.886], [10.328, 1.296, 8.642], [8.047, 4.34, 6.262], [5.439, 2.721, 9.218], [7.188, 3.207, 6.984], [5.518, 9.542, 5.955], [3.505, 2.157, 20.934], [0.004, 0.686, 22.327], [9.246, 10.278, 14.969], [7.0, 2.156, 20.938], [5.25, 4.644, 22.704], [5.256, 7.085, 22.755], [7.362, 1.346, 17.707], [5.256, 9.893, 22.7], [10.084, 9.477, 16.736], [0.247, 3.857, 17.054], [8.705, 9.066, 18.972], [3.426, 9.644, 18.584], [1.977, 1.832, 15.509], [0.306, 5.025, 18.688], [0.002, 4.684, 20.747], [10.499, 7.408, 20.942], [0.01, 9.936, 20.743], [10.158, 1.497, 17.998], [1.757, 9.891, 22.698], [5.192, 7.29, 17.29], [3.502, 4.685, 20.748], [3.597, 4.823, 18.515], [0.003, 2.159, 20.941], [6.876, 4.88, 18.656], [7.23, 6.531, 17.542], [3.503, 7.406, 20.944], [8.751, 4.644, 22.702], [2.016, 5.963, 18.54], [7.007, 7.404, 20.936], [1.512, 2.289, 17.404], [8.739, 7.843, 17.227], [1.802, 3.441, 19.136], [1.757, 1.832, 22.75], [3.506, 0.686, 22.325], [5.525, 2.26, 17.273], [8.749, 7.088, 22.762], [10.005, 6.567, 17.797], [6.92, 3.764, 16.932], [8.752, 3.949, 18.93], [3.509, 9.93, 20.743], [7.003, 5.938, 22.331], [8.751, 3.274, 21.229], [5.342, 3.438, 19.042], [5.585, 7.546, 15.169], [3.63, 8.506, 17.051], [9.144, 1.614, 15.448], [7.002, 0.688, 22.33], [8.752, 8.524, 21.226], [3.483, 3.152, 17.156], [1.75, 4.64, 22.703], [8.757, 9.897, 22.695], [5.302, 8.701, 19.108], [8.871, 2.959, 16.832], [1.752, 8.522, 21.226], [6.817, 9.067, 16.942], [1.636, 8.774, 19.152], [4.244, 5.663, 16.774], [5.251, 1.837, 22.757], [5.252, 3.276, 21.229], [5.256, 8.522, 21.228], [1.747, 7.083, 22.756], [7.003, 9.934, 20.746], [10.498, 5.936, 22.332], [6.774, 10.176, 18.628], [2.014, 0.54, 18.221], [1.754, 3.274, 21.227], [3.5, 5.936, 22.334], [4.952, 1.99, 15.39], [8.751, 1.837, 22.756], [7.004, 4.682, 20.748], [0.157, 10.127, 18.578], [5.196, 6.035, 19.033], [3.392, 2.814, 15.189], [0.427, 4.922, 13.145], [7.288, 10.211, 14.386], [9.53, 8.183, 11.946], [3.333, 4.144, 14.195], [2.068, 6.48, 15.261], [5.954, 4.874, 14.252], [4.945, 0.604, 18.307], [6.811, 8.716, 15.08]]}, "structure_after_r2SCAN": {"cell_angstrom": [10.5, 10.5, 28.0], "elements": "Si O O O O Si Si O O O Si O Si O O Si Si O Si Si O O O O O O O Si O O Si O O O O O O O Si O Si Si O O Si O Si O O O O Si O O O O Si O O O Si O O Si O O Si O O Si Si Si O Hf Hf O O O O O O O O Hf O Hf O O O O O Hf O Hf O Hf O O O O O Hf Hf O O Hf Hf O O O O O Hf Hf O O O O Hf Hf O O O O Hf Hf O O O O Hf Hf O O Hf Hf O Hf Hf O O O Hf O Ge O O O O Rb Rb O Ge", "tags": "000001011011011100101010101100101100001101100101011011011110000110100100221222121111112221212121122121112212111222111122122112111222222112212211111111111", "positions_angstrom": [[2.89, 8.423, 5.814], [7.888, 6.806, 6.162], [8.286, 2.009, 7.14], [9.665, 8.575, 5.666], [4.387, 8.602, 5.238], [8.978, 2.777, 11.466], [6.776, 9.222, 8.695], [4.159, 3.539, 9.701], [9.156, 4.672, 15.223], [8.072, 8.752, 7.831], [0.239, 9.473, 12.11], [0.135, 5.488, 10.531], [1.938, 3.24, 6.881], [7.255, 0.072, 9.458], [8.698, 6.174, 13.207], [9.128, 5.335, 9.923], [1.843, 8.073, 8.355], [3.144, 2.26, 6.401], [8.379, 7.244, 12.059], [1.388, 6.0, 6.356], [5.924, 2.043, 10.575], [4.971, 0.527, 5.648], [1.694, 8.769, 12.361], [1.742, 9.541, 5.456], [8.573, 3.848, 10.3], [8.966, 5.626, 8.35], [8.254, 6.491, 10.639], [9.487, 4.813, 13.687], [0.643, 9.047, 7.814], [0.4, 2.81, 6.576], [0.571, 1.189, 10.082], [2.182, 4.626, 6.118], [4.24, 8.176, 11.695], [8.872, 3.54, 12.871], [7.006, 9.18, 5.403], [5.868, 2.868, 6.093], [1.496, 6.551, 7.887], [10.315, 5.756, 6.058], [2.666, 7.884, 11.413], [6.15, 8.27, 9.849], [8.16, 8.385, 6.237], [6.844, 0.767, 10.864], [8.135, 1.396, 11.578], [10.125, 0.452, 6.186], [8.85, 5.644, 6.727], [2.172, 1.543, 10.03], [0.329, 9.528, 6.276], [2.247, 8.195, 9.886], [4.987, 1.571, 8.152], [10.465, 2.287, 11.103], [2.339, 6.361, 11.772], [9.874, 1.693, 7.158], [0.312, 10.219, 10.677], [6.017, 10.164, 11.711], [2.157, 7.042, 5.378], [6.866, 7.816, 12.355], [5.78, 8.585, 11.404], [2.097, 3.899, 11.18], [8.683, 8.637, 15.235], [5.635, 9.435, 7.568], [4.702, 1.822, 6.56], [6.578, 3.609, 8.454], [3.113, 8.473, 7.431], [1.258, 5.167, 11.683], [10.519, 10.466, 13.342], [1.97, 3.516, 8.466], [2.612, 3.119, 9.882], [10.328, 1.296, 8.642], [8.047, 4.34, 6.262], [5.444, 2.722, 9.212], [7.188, 3.207, 6.984], [5.518, 9.542, 5.955], [3.707, 2.83, 20.966], [0.207, 1.36, 22.359], [9.475, 10.752, 14.961], [7.203, 2.83, 20.97], [5.452, 5.317, 22.735], [5.458, 7.758, 22.786], [7.553, 1.946, 17.716], [5.459, 10.567, 22.732], [10.284, 10.03, 16.761], [0.394, 4.426, 17.077], [8.904, 9.676, 19.004], [3.631, 10.29, 18.609], [2.17, 2.475, 15.517], [0.474, 5.604, 18.702], [0.204, 5.358, 20.778], [10.701, 8.081, 20.973], [0.212, 10.609, 20.774], [10.368, 2.09, 18.096], [1.96, 10.564, 22.73], [5.372, 7.91, 17.332], [3.704, 5.358, 20.78], [3.767, 5.465, 18.546], [0.205, 2.832, 20.972], [7.077, 5.494, 18.684], [7.409, 7.146, 17.58], [3.705, 8.079, 20.976], [8.953, 5.317, 22.734], [2.169, 6.574, 18.57], [7.209, 8.077, 20.967], [1.712, 2.909, 17.414], [8.93, 8.437, 17.267], [1.998, 4.057, 19.153], [1.959, 2.506, 22.782], [3.708, 1.36, 22.357], [5.693, 2.893, 17.318], [8.951, 7.762, 22.793], [10.17, 7.129, 17.787], [7.111, 4.356, 16.992], [8.938, 4.547, 18.996], [3.711, 10.604, 20.775], [7.205, 6.611, 22.362], [8.953, 3.947, 21.261], [5.522, 4.079, 19.075], [5.76, 8.153, 15.204], [3.844, 9.156, 17.082], [9.472, 2.05, 15.551], [7.204, 1.362, 22.361], [8.955, 9.197, 21.258], [3.671, 3.788, 17.182], [1.953, 5.314, 22.734], [8.959, 10.57, 22.726], [5.514, 9.334, 19.137], [9.045, 3.426, 16.892], [1.954, 9.195, 21.258], [7.02, 9.684, 16.964], [1.856, 9.415, 19.196], [4.387, 6.31, 16.8], [5.453, 2.51, 22.788], [5.454, 3.949, 21.26], [5.458, 9.195, 21.259], [1.949, 7.756, 22.788], [7.206, 10.607, 20.777], [10.7, 6.61, 22.364], [6.976, 10.789, 18.657], [2.209, 1.12, 18.13], [1.956, 3.948, 21.258], [3.702, 6.609, 22.366], [5.146, 2.632, 15.426], [8.953, 2.51, 22.788], [7.206, 5.355, 20.779], [0.366, 10.721, 18.594], [5.379, 6.662, 19.052], [3.586, 3.442, 15.189], [0.526, 5.0, 13.128], [7.505, 10.762, 14.381], [9.52, 8.391, 12.014], [3.509, 4.773, 14.195], [2.232, 7.088, 15.243], [6.145, 5.476, 14.388], [5.154, 1.238, 18.352], [6.997, 9.305, 15.128]]}, "run_times": ["melt and quench of 2 cells with the learned potential PET-MAD, 64 runs (153 atoms): 1,929 to 5,661 s each on 4 vCPUs (AMD EPYC, Intel Xeon).", "r²SCAN relaxation, 128 runs (153 atoms): 96 to 841 s each on 16 vCPUs (AMD EPYC, Intel Xeon).", "HSE06 single point, 4 runs (153 atoms): 446 to 728 s each on 16 vCPUs (AMD EPYC, Intel Xeon)."]}